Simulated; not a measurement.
{"material": "amorphous Al₀.₉Zn₀.₁O₁.₂₄N₀.₁₄ on 4H-SiC", "family": "amorphous insulators on GaN and silicon carbide", "design": {"channel": "4H-SiC", "host": "Al", "guest": "Zn", "share": 0.1, "nitrogen": 0.1}, "what": "one periodic stack of amorphous Al₀.₉Zn₀.₁O₁.₂₄N₀.₁₄ and 4H-SiC(0001), with two interfaces", "formula": "Al44Zn5C120H24N8O71Si120", "method": "Quenched from the melt with the learned potential PET-MAD, and partly relaxed in r²SCAN with the channel's inner planes held. The barriers use this stack's line-up, HSE06 edges for the channel, and dielectric-dependent PBE0 edges for the vibrating glass. The channel is two mirrored halves, whose backs are capped with hydrogen and face each other across a gap.", "check_against_measurements": {"summary": "Barriers for holes were compared with 18 photoemission values from three groups, mostly of simple oxides on GaN. A change of insulator within one group's values was 0.63 eV off, against 1.03 eV for predicting no change, but among the metal oxides alone it was hardly better than predicting no change. Barriers for electrons failed the same check (1.6 eV off, no better than no change), and oxynitrides, the interface's own dipole and the other properties are unchecked.", "properties": {"barrier for holes": {"bar": "missed, with an error in a change of 0.63 eV, where 0.5 was allowed and predicting no change gives 1.03", "least_change_taken_as_resolved": "0.65 eV"}}, "failed": {"barrier for electrons": "an error in a change of 1.63 eV, against a bar of 0.50 and 1.60 for predicting no change"}}, "known_limit": "Against 12 measured cases on GaN and SiC, ten of this method's conduction edges were within about 0.8 eV, as often high as low. MgO's was about 3 eV too low, and that of an oxide of Al and Ti 1.5 eV too high. So a change in the barrier for electrons between insulators was no better than predicting none.", "caveats": ["By our own rule, a cell is partly crystallised if its cations' strongest Bragg peak is over half a perfect crystal's. Glassy ones have 0.15 to 0.4 of it, and some lie between.", "The hybrid's gaps of these glasses can miss those of real films by about 2 eV either way. Silica's is 9.9 eV against a measured 8.9 (Afanas'ev and Stesmans, 2000), and MgO's barriers on GaN are 2.3 eV for holes and 0.1 for electrons, against a measured 1.2 and 2.8 (Supardan and colleagues, 2019)."], "against_photoemission": "This very pair wasn't compared. In the check's Al₂O₃ on 4H-SiC, the insulator's conduction edge over the channel's valence edge is 0.82 eV below one group's measured value, and the barrier for holes is 0.71 eV above one group's measured value. Nitrogen moves the valence edge, and this design may miss by another amount.", "quench_ps": 13.8, "partly_crystallised": false, "strongest_bragg_peak_of_the_cations": 0.228, "barriers_ev": {"electrons": 0.503, "holes": 2.38}, "r2scan_gap_at_one_k_point_ev": 0.083, "largest_force_left_ev_angstrom": 0.365, "structure_from_learned_potential": {"lattice_angstrom": [[9.228, 5.328, 0.0], [-9.228, 5.328, 0.0], [0.0, 0.0, 44.403]], "sites_fractional": [["Si", 0.9978, 0.4989, 0.6187], ["Si", 0.1712, 0.8385, 0.6168], ["Si", 0.0018, 0.0049, 0.6166], ["Si", 0.1642, 0.3346, 0.6167], ["Si", 0.335, 0.6703, 0.6212], ["Si", 0.3306, 0.1677, 0.6166], ["Si", 0.504, 0.5052, 0.6174], ["Si", 0.6702, 0.8352, 0.616], ["Si", 0.5001, 0.0059, 0.6172], ["Si", 0.6691, 0.332, 0.618], ["Si", 0.8377, 0.6694, 0.6164], ["Si", 0.8275, 0.1619, 0.6161], ["C", 0.1684, 0.6678, 0.6044], ["C", 0.3345, 0.003, 0.6017], ["C", 0.1669, 0.1695, 0.6018], ["C", 0.3346, 0.5039, 0.6042], ["C", 0.5005, 0.8358, 0.6045], ["C", 0.5011, 0.3355, 0.604], ["C", 0.6695, 0.6686, 0.6019], ["C", 0.8346, 0.0001, 0.6015], ["C", 0.6654, 0.1669, 0.6015], ["C", 0.8333, 0.5011, 0.6029], ["C", 0.0033, 0.8372, 0.6029], ["C", 0.9964, 0.3321, 0.6028], ["Si", 0.167, 0.6663, 0.5615], ["Si", 0.3336, 0.0005, 0.5602], ["Si", 0.1666, 0.167, 0.5602], ["Si", 0.3336, 0.5013, 0.5614], ["Si", 0.4994, 0.8334, 0.5614], ["Si", 0.5004, 0.3338, 0.5612], ["Si", 0.6671, 0.6667, 0.5602], ["Si", 0.8336, 0.0001, 0.56], ["Si", 0.6662, 0.1666, 0.5601], ["Si", 0.8335, 0.4998, 0.5608], ["Si", 0.0006, 0.8341, 0.5606], ["Si", 0.9991, 0.3334, 0.5607], ["C", 0.1667, 0.5, 0.5464], ["C", 0.3333, 0.8333, 0.5464], ["C", 0.1667, 1.0, 0.5464], ["C", 0.3333, 0.3333, 0.5464], ["C", 0.5, 0.6667, 0.5464], ["C", 0.5, 0.1667, 0.5464], ["C", 0.6667, 0.5, 0.5464], ["C", 0.8333, 0.8333, 0.5464], ["C", 0.6667, 1.0, 0.5464], ["C", 0.8333, 0.3333, 0.5464], ["C", 0.0, 0.6667, 0.5464], ["C", 0.0, 0.1667, 0.5464], ["Si", 0.1667, 0.5, 0.5038], ["Si", 0.3333, 0.8333, 0.5038], ["Si", 0.1667, 1.0, 0.5038], ["Si", 0.3333, 0.3333, 0.5038], ["Si", 0.5, 0.6667, 0.5038], ["Si", 0.5, 0.1667, 0.5038], ["Si", 0.6667, 0.5, 0.5038], ["Si", 0.8333, 0.8333, 0.5038], ["Si", 0.6667, 1.0, 0.5038], ["Si", 0.8333, 0.3333, 0.5038], ["Si", 0.0, 0.6667, 0.5038], ["Si", 0.0, 0.1667, 0.5038], ["C", 0.1667, 0.6667, 0.4896], ["C", 0.3333, 0.0, 0.4896], ["C", 0.1667, 0.1667, 0.4896], ["C", 0.3333, 0.5, 0.4896], ["C", 0.5, 0.8333, 0.4896], ["C", 0.5, 0.3333, 0.4896], ["C", 0.6667, 0.6667, 0.4896], ["C", 0.8333, 0.0, 0.4896], ["C", 0.6667, 0.1667, 0.4896], ["C", 0.8333, 0.5, 0.4896], ["C", 0.0, 0.8333, 0.4896], ["C", 0.0, 0.3333, 0.4896], ["Si", 0.1667, 0.6667, 0.447], ["Si", 0.3333, 0.0, 0.447], ["Si", 0.1667, 0.1667, 0.447], ["Si", 0.3333, 0.5, 0.447], ["Si", 0.5, 0.8333, 0.447], ["Si", 0.5, 0.3333, 0.447], ["Si", 0.6667, 0.6667, 0.447], ["Si", 0.8333, 0.0, 0.447], ["Si", 0.6667, 0.1667, 0.447], ["Si", 0.8333, 0.5, 0.447], ["Si", 0.0, 0.8333, 0.447], ["Si", 0.0, 0.3333, 0.447], ["C", 1.0, 0.5, 0.433], ["C", 0.1667, 0.8333, 0.433], ["C", 0.0, 0.0, 0.433], ["C", 0.1667, 0.3333, 0.433], ["C", 0.3333, 0.6667, 0.433], ["C", 0.3333, 0.1667, 0.433], ["C", 0.5, 0.5, 0.433], ["C", 0.6667, 0.8333, 0.433], ["C", 0.5, 1.0, 0.433], ["C", 0.6667, 0.3333, 0.433], ["C", 0.8333, 0.6667, 0.433], ["C", 0.8333, 0.1667, 0.433], ["Si", 1.0, 0.5, 0.3903], ["Si", 0.1667, 0.8333, 0.3903], ["Si", 0.0, 0.0, 0.3903], ["Si", 0.1667, 0.3333, 0.3903], ["Si", 0.3333, 0.6667, 0.3903], ["Si", 0.3333, 0.1667, 0.3903], ["Si", 0.5, 0.5, 0.3903], ["Si", 0.6667, 0.8333, 0.3903], ["Si", 0.5, 1.0, 0.3903], ["Si", 0.6667, 0.3333, 0.3903], ["Si", 0.8333, 0.6667, 0.3903], ["Si", 0.8333, 0.1667, 0.3903], ["C", 0.1667, 0.6667, 0.3761], ["C", 0.3333, 0.0, 0.3761], ["C", 0.1667, 0.1667, 0.3761], ["C", 0.3333, 0.5, 0.3761], ["C", 0.5, 0.8333, 0.3761], ["C", 0.5, 0.3333, 0.3761], ["C", 0.6667, 0.6667, 0.3761], ["C", 0.8333, 0.0, 0.3761], ["C", 0.6667, 0.1667, 0.3761], ["C", 0.8333, 0.5, 0.3761], ["C", 0.0, 0.8333, 0.3761], ["C", 0.0, 0.3333, 0.3761], ["H", 0.1667, 0.6667, 0.352], ["H", 0.3333, 0.0, 0.352], ["H", 0.1667, 0.1667, 0.352], ["H", 0.3333, 0.5, 0.352], ["H", 0.5, 0.8333, 0.352], ["H", 0.5, 0.3333, 0.352], ["H", 0.6667, 0.6667, 0.352], ["H", 0.8333, 0.0, 0.352], ["H", 0.6667, 0.1667, 0.352], ["H", 0.8333, 0.5, 0.352], ["H", 0.0, 0.8333, 0.352], ["H", 0.0, 0.3333, 0.352], ["Si", 0.9984, 0.5019, 0.0014], ["Si", 0.1644, 0.8361, 0.9993], ["Si", 0.9997, 0.0078, 0.9978], ["Si", 0.1656, 0.3355, 0.9994], ["Si", 0.336, 0.6691, 0.9995], ["Si", 0.3311, 0.166, 0.999], ["Si", 0.5014, 0.5003, 0.9983], ["Si", 0.664, 0.8359, 0.9989], ["Si", 0.4935, 0.9987, 0.9995], ["Si", 0.6636, 0.3349, 0.0025], ["Si", 0.8333, 0.6724, 0.9992], ["Si", 0.8302, 0.1682, 0.0006], ["C", 0.1666, 0.6684, 0.0132], ["C", 0.3302, 0.0001, 0.0145], ["C", 0.1656, 0.1685, 0.0135], ["C", 0.3345, 0.5016, 0.013], ["C", 0.4999, 0.8357, 0.0139], ["C", 0.4974, 0.3341, 0.0144], ["C", 0.665, 0.6694, 0.0129], ["C", 0.8313, 0.0016, 0.0131], ["C", 0.6632, 0.1665, 0.0141], ["C", 0.832, 0.5037, 0.0143], ["C", 0.999, 0.8387, 0.0129], ["C", 0.9975, 0.3342, 0.0144], ["Si", 0.167, 0.6672, 0.0564], ["Si", 0.3327, 0.0, 0.0566], ["Si", 0.1664, 0.1665, 0.0562], ["Si", 0.3339, 0.5001, 0.0561], ["Si", 0.5, 0.8336, 0.0566], ["Si", 0.499, 0.3333, 0.0568], ["Si", 0.6661, 0.6672, 0.0561], ["Si", 0.8332, 0.0001, 0.0564], ["Si", 0.6657, 0.1662, 0.0569], ["Si", 0.8332, 0.501, 0.057], ["Si", 0.0002, 0.8351, 0.0561], ["Si", 0.9997, 0.3332, 0.0569], ["C", 0.1667, 0.5, 0.0708], ["C", 0.3333, 0.8333, 0.0708], ["C", 0.1667, 1.0, 0.0708], ["C", 0.3333, 0.3333, 0.0708], ["C", 0.5, 0.6667, 0.0708], ["C", 0.5, 0.1667, 0.0708], ["C", 0.6667, 0.5, 0.0708], ["C", 0.8333, 0.8333, 0.0708], ["C", 0.6667, 1.0, 0.0708], ["C", 0.8333, 0.3333, 0.0708], ["C", 0.0, 0.6667, 0.0708], ["C", 0.0, 0.1667, 0.0708], ["Si", 0.1667, 0.5, 0.1134], ["Si", 0.3333, 0.8333, 0.1134], ["Si", 0.1667, 1.0, 0.1134], ["Si", 0.3333, 0.3333, 0.1134], ["Si", 0.5, 0.6667, 0.1134], ["Si", 0.5, 0.1667, 0.1134], ["Si", 0.6667, 0.5, 0.1134], ["Si", 0.8333, 0.8333, 0.1134], ["Si", 0.6667, 1.0, 0.1134], ["Si", 0.8333, 0.3333, 0.1134], ["Si", 0.0, 0.6667, 0.1134], ["Si", 0.0, 0.1667, 0.1134], ["C", 0.1667, 0.6667, 0.1276], ["C", 0.3333, 0.0, 0.1276], ["C", 0.1667, 0.1667, 0.1276], ["C", 0.3333, 0.5, 0.1276], ["C", 0.5, 0.8333, 0.1276], ["C", 0.5, 0.3333, 0.1276], ["C", 0.6667, 0.6667, 0.1276], ["C", 0.8333, 0.0, 0.1276], ["C", 0.6667, 0.1667, 0.1276], ["C", 0.8333, 0.5, 0.1276], ["C", 0.0, 0.8333, 0.1276], ["C", 0.0, 0.3333, 0.1276], ["Si", 0.1667, 0.6667, 0.1701], ["Si", 0.3333, 0.0, 0.1701], ["Si", 0.1667, 0.1667, 0.1701], ["Si", 0.3333, 0.5, 0.1701], ["Si", 0.5, 0.8333, 0.1701], ["Si", 0.5, 0.3333, 0.1701], ["Si", 0.6667, 0.6667, 0.1701], ["Si", 0.8333, 0.0, 0.1701], ["Si", 0.6667, 0.1667, 0.1701], ["Si", 0.8333, 0.5, 0.1701], ["Si", 0.0, 0.8333, 0.1701], ["Si", 0.0, 0.3333, 0.1701], ["C", 1.0, 0.5, 0.1842], ["C", 0.1667, 0.8333, 0.1842], ["C", 0.0, 0.0, 0.1842], ["C", 0.1667, 0.3333, 0.1842], ["C", 0.3333, 0.6667, 0.1842], ["C", 0.3333, 0.1667, 0.1842], ["C", 0.5, 0.5, 0.1842], ["C", 0.6667, 0.8333, 0.1842], ["C", 0.5, 1.0, 0.1842], ["C", 0.6667, 0.3333, 0.1842], ["C", 0.8333, 0.6667, 0.1842], ["C", 0.8333, 0.1667, 0.1842], ["Si", 1.0, 0.5, 0.2268], ["Si", 0.1667, 0.8333, 0.2268], ["Si", 0.0, 0.0, 0.2268], ["Si", 0.1667, 0.3333, 0.2268], ["Si", 0.3333, 0.6667, 0.2268], ["Si", 0.3333, 0.1667, 0.2268], ["Si", 0.5, 0.5, 0.2268], ["Si", 0.6667, 0.8333, 0.2268], ["Si", 0.5, 1.0, 0.2268], ["Si", 0.6667, 0.3333, 0.2268], ["Si", 0.8333, 0.6667, 0.2268], ["Si", 0.8333, 0.1667, 0.2268], ["C", 0.1667, 0.6667, 0.241], ["C", 0.3333, 0.0, 0.241], ["C", 0.1667, 0.1667, 0.241], ["C", 0.3333, 0.5, 0.241], ["C", 0.5, 0.8333, 0.241], ["C", 0.5, 0.3333, 0.241], ["C", 0.6667, 0.6667, 0.241], ["C", 0.8333, 0.0, 0.241], ["C", 0.6667, 0.1667, 0.241], ["C", 0.8333, 0.5, 0.241], ["C", 0.0, 0.8333, 0.241], ["C", 0.0, 0.3333, 0.241], ["H", 0.1667, 0.6667, 0.2651], ["H", 0.3333, 0.0, 0.2651], ["H", 0.1667, 0.1667, 0.2651], ["H", 0.3333, 0.5, 0.2651], ["H", 0.5, 0.8333, 0.2651], ["H", 0.5, 0.3333, 0.2651], ["H", 0.6667, 0.6667, 0.2651], ["H", 0.8333, 0.0, 0.2651], ["H", 0.6667, 0.1667, 0.2651], ["H", 0.8333, 0.5, 0.2651], ["H", 0.0, 0.8333, 0.2651], ["H", 0.0, 0.3333, 0.2651], ["N", 0.9595, 0.1494, 0.9096], ["Al", 0.1598, 0.6999, 0.7991], ["N", 0.1669, 0.3463, 0.8083], ["O", 0.1249, 0.4792, 0.9095], ["N", 0.0616, 0.2824, 0.7516], ["N", 0.3396, 0.1631, 0.9604], ["O", 0.6984, 0.8225, 0.8146], ["Al", 0.1131, 0.4275, 0.838], ["Al", 0.322, 0.9909, 0.944], ["O", 0.453, 0.6476, 0.9087], ["Al", 0.2868, 0.4839, 0.9004], ["O", 0.5184, 0.4887, 0.9616], ["Al", 0.3594, 0.2343, 0.8886], ["O", 0.6412, 0.5743, 0.7065], ["Al", 0.5216, 0.4197, 0.7793], ["O", 0.9509, 0.3163, 0.8566], ["Al", 0.8255, 0.3399, 0.9495], ["O", 0.2997, 0.046, 0.9046], ["Al", 0.6982, 0.6824, 0.6727], ["Al", 0.4056, 0.6648, 0.7584], ["Al", 0.4805, 0.8112, 0.9352], ["O", 0.4017, 0.2958, 0.8062], ["Al", 0.7533, 0.3063, 0.7683], ["Al", 0.9998, 0.8429, 0.7821], ["N", 0.2106, 0.6222, 0.7637], ["Al", 0.3125, 0.3474, 0.8362], ["Zn", 0.4371, 0.4741, 0.6936], ["O", 0.1202, 0.6158, 0.7006], ["O", 0.6712, 0.0118, 0.6979], ["O", 0.274, 0.3117, 0.9119], ["O", 0.9643, 0.9071, 0.8577], ["O", 0.6674, 0.3348, 0.9642], ["Al", 0.9603, 0.7283, 0.8547], ["Al", 0.8106, 0.9871, 0.679], ["O", 0.7284, 0.1478, 0.7485], ["O", 0.1243, 0.7813, 0.8706], ["Al", 0.3474, 0.0354, 0.675], ["O", 0.5096, 0.5864, 0.7754], ["Al", 0.3062, 0.6732, 0.6974], ["O", 0.1688, 0.8399, 0.9623], ["O", 0.3111, 0.1546, 0.6528], ["O", 0.8429, 0.6766, 0.653], ["O", 0.5367, 0.3053, 0.9086], ["O", 0.7754, 0.33, 0.8077], ["O", 0.4928, 0.0267, 0.6536], ["O", 0.3212, 0.8198, 0.9201], ["O", 0.5665, 0.8589, 0.7625], ["O", 0.9904, 0.0317, 0.9605], ["Al", 0.7779, 0.1947, 0.8343], ["Al", 0.8035, 0.0128, 0.9367], ["Al", 0.685, 0.6913, 0.7918], ["O", 0.5038, 0.1565, 0.7014], ["Al", 0.7954, 0.7074, 0.7259], ["O", 0.2971, 0.0142, 0.8224], ["Al", 0.7697, 0.7096, 0.9309], ["O", 0.5314, 0.5346, 0.6535], ["Al", 0.1175, 0.1806, 0.6765], ["O", 0.37, 0.0722, 0.7582], ["O", 0.4643, 0.4003, 0.8629], ["O", 0.6881, 0.8313, 0.6525], ["O", 0.6814, 0.3172, 0.6535], ["O", 0.0528, 0.518, 0.8139], ["O", 0.1895, 0.8581, 0.653], ["O", 0.832, 0.3594, 0.911], ["O", 0.9605, 0.1311, 0.6992], ["Al", 0.2454, 0.3593, 0.7337], ["O", 0.8207, 0.1748, 0.9625], ["O", 0.807, 0.8668, 0.9117], ["Al", 0.0486, 0.6116, 0.7383], ["O", 0.3472, 0.6776, 0.9626], ["O", 0.8277, 0.5341, 0.8566], ["O", 0.1525, 0.3264, 0.6525], ["O", 0.3803, 0.3233, 0.7498], ["Al", 0.4217, 0.9508, 0.828], ["Zn", 0.0415, 0.781, 0.6851], ["Al", 0.5027, 0.3266, 0.9467], ["O", 0.4757, 0.9847, 0.9626], ["Al", 0.9671, 0.3198, 0.8962], ["O", 0.5994, 0.048, 0.8145], ["N", 0.0965, 0.0377, 0.794], ["O", 0.8268, 0.7747, 0.7633], ["Al", 0.2841, 0.8871, 0.8878], ["N", 0.3536, 0.56, 0.7206], ["O", 0.6158, 0.3407, 0.7567], ["Al", 0.6749, 0.1764, 0.6783], ["O", 0.2632, 0.2754, 0.7006], ["O", 0.8382, 0.6815, 0.9628], ["O", 0.1187, 0.8034, 0.7589], ["O", 0.8572, 0.1195, 0.8016], ["O", 0.2111, 0.9626, 0.7039], ["O", 0.6632, 0.8467, 0.9609], ["Al", 0.6807, 0.957, 0.7973], ["O", 0.671, 0.2232, 0.866], ["Al", 0.9036, 0.2224, 0.7251], ["Al", 0.711, 0.3957, 0.8865], ["Zn", 0.1627, 0.6345, 0.9398], ["O", 0.7279, 0.579, 0.9036], ["O", 0.2239, 0.1739, 0.8568], ["O", 0.9844, 0.4929, 0.9639], ["Zn", 0.5572, 0.5702, 0.8869], ["O", 0.814, 0.8359, 0.6983], ["O", 0.9992, 0.0206, 0.6531], ["O", 0.7963, 0.1284, 0.6516], ["Al", 0.3003, 0.1204, 0.7908], ["O", 0.1563, 0.3334, 0.9633], ["O", 0.9293, 0.4462, 0.7578], ["Zn", 0.9683, 0.4625, 0.6726], ["O", 0.9279, 0.6615, 0.7184], ["N", 0.9904, 0.7222, 0.8123], ["O", 0.843, 0.3082, 0.6987], ["Al", 0.6226, 0.047, 0.8814], ["O", 0.3892, 0.8564, 0.7195], ["O", 0.6301, 0.9761, 0.9167], ["O", 0.3395, 0.6772, 0.6576], ["O", 0.2648, 0.4686, 0.8603], ["O", 0.7612, 0.0362, 0.8611], ["O", 0.6921, 0.5334, 0.8002], ["Al", 0.0375, 0.1759, 0.7893], ["Al", 0.4656, 0.2299, 0.7336], ["Al", 0.0934, 0.438, 0.7784], ["O", 0.4439, 0.9442, 0.8671], ["Al", 0.5822, 0.975, 0.7323], ["O", 0.3326, 0.7834, 0.8128], ["Al", 0.27, 0.9145, 0.736], ["Al", 0.1316, 0.0108, 0.8367], ["Al", 0.1184, 0.1978, 0.937], ["Al", 0.8417, 0.5168, 0.8167], ["Al", 0.8832, 0.9936, 0.8805]]}, "structure_after_r2scan": {"lattice_angstrom": [[9.228, 5.328, 0.0], [-9.228, 5.328, 0.0], [0.0, 0.0, 44.403]], "sites_fractional": [["Si", 0.9982, 0.4975, 0.6176], ["Si", 0.1709, 0.8364, 0.6173], ["Si", 0.0012, 0.0018, 0.6157], ["Si", 0.1663, 0.3334, 0.6168], ["Si", 0.3357, 0.6675, 0.6211], ["Si", 0.3294, 0.1649, 0.6171], ["Si", 0.5042, 0.5029, 0.6172], ["Si", 0.6701, 0.8332, 0.6161], ["Si", 0.5005, 0.0037, 0.6172], ["Si", 0.6705, 0.3302, 0.6183], ["Si", 0.8374, 0.6671, 0.6162], ["Si", 0.828, 0.1596, 0.616], ["C", 0.169, 0.6667, 0.6049], ["C", 0.3345, 0.0011, 0.6024], ["C", 0.1671, 0.1678, 0.602], ["C", 0.3353, 0.5022, 0.6044], ["C", 0.5008, 0.834, 0.605], ["C", 0.5011, 0.3326, 0.6049], ["C", 0.6695, 0.6669, 0.6022], ["C", 0.8343, 0.9981, 0.6017], ["C", 0.666, 0.1654, 0.6019], ["C", 0.8329, 0.4992, 0.603], ["C", 0.0032, 0.8346, 0.6031], ["C", 0.9975, 0.3304, 0.6033], ["Si", 0.167, 0.6662, 0.5612], ["Si", 0.3335, 0.0003, 0.5604], ["Si", 0.1668, 0.1668, 0.5601], ["Si", 0.3339, 0.5009, 0.5612], ["Si", 0.4996, 0.8331, 0.5613], ["Si", 0.5002, 0.3329, 0.5613], ["Si", 0.6672, 0.6667, 0.5602], ["Si", 0.8333, 0.9996, 0.5599], ["Si", 0.666, 0.1662, 0.5602], ["Si", 0.8335, 0.4995, 0.5604], ["Si", 0.0007, 0.8338, 0.5605], ["Si", 0.9991, 0.3332, 0.5605], ["C", 0.1667, 0.5, 0.5464], ["C", 0.3333, 0.8333, 0.5464], ["C", 0.1667, 1.0, 0.5464], ["C", 0.3333, 0.3333, 0.5464], ["C", 0.5, 0.6667, 0.5464], ["C", 0.5, 0.1667, 0.5464], ["C", 0.6667, 0.5, 0.5464], ["C", 0.8333, 0.8333, 0.5464], ["C", 0.6667, 1.0, 0.5464], ["C", 0.8333, 0.3333, 0.5464], ["C", 0.0, 0.6667, 0.5464], ["C", 0.0, 0.1667, 0.5464], ["Si", 0.1667, 0.5, 0.5038], ["Si", 0.3333, 0.8333, 0.5038], ["Si", 0.1667, 1.0, 0.5038], ["Si", 0.3333, 0.3333, 0.5038], ["Si", 0.5, 0.6667, 0.5038], ["Si", 0.5, 0.1667, 0.5038], ["Si", 0.6667, 0.5, 0.5038], ["Si", 0.8333, 0.8333, 0.5038], ["Si", 0.6667, 1.0, 0.5038], ["Si", 0.8333, 0.3333, 0.5038], ["Si", 0.0, 0.6667, 0.5038], ["Si", 0.0, 0.1667, 0.5038], ["C", 0.1667, 0.6667, 0.4896], ["C", 0.3333, 0.0, 0.4896], ["C", 0.1667, 0.1667, 0.4896], ["C", 0.3333, 0.5, 0.4896], ["C", 0.5, 0.8333, 0.4896], ["C", 0.5, 0.3333, 0.4896], ["C", 0.6667, 0.6667, 0.4896], ["C", 0.8333, 0.0, 0.4896], ["C", 0.6667, 0.1667, 0.4896], ["C", 0.8333, 0.5, 0.4896], ["C", 0.0, 0.8333, 0.4896], ["C", 0.0, 0.3333, 0.4896], ["Si", 0.1667, 0.6667, 0.447], ["Si", 0.3333, 0.0, 0.447], ["Si", 0.1667, 0.1667, 0.447], ["Si", 0.3333, 0.5, 0.447], ["Si", 0.5, 0.8333, 0.447], ["Si", 0.5, 0.3333, 0.447], ["Si", 0.6667, 0.6667, 0.447], ["Si", 0.8333, 0.0, 0.447], ["Si", 0.6667, 0.1667, 0.447], ["Si", 0.8333, 0.5, 0.447], ["Si", 0.0, 0.8333, 0.447], ["Si", 0.0, 0.3333, 0.447], ["C", 1.0, 0.5, 0.433], ["C", 0.1667, 0.8333, 0.433], ["C", 0.0, 0.0, 0.433], ["C", 0.1667, 0.3333, 0.433], ["C", 0.3333, 0.6667, 0.433], ["C", 0.3333, 0.1667, 0.433], ["C", 0.5, 0.5, 0.433], ["C", 0.6667, 0.8333, 0.433], ["C", 0.5, 1.0, 0.433], ["C", 0.6667, 0.3333, 0.433], ["C", 0.8333, 0.6667, 0.433], ["C", 0.8333, 0.1667, 0.433], ["Si", 1.0, 0.5, 0.3903], ["Si", 0.1667, 0.8333, 0.3903], ["Si", 0.0, 0.0, 0.3903], ["Si", 0.1667, 0.3333, 0.3903], ["Si", 0.3333, 0.6667, 0.3903], ["Si", 0.3333, 0.1667, 0.3903], ["Si", 0.5, 0.5, 0.3903], ["Si", 0.6667, 0.8333, 0.3903], ["Si", 0.5, 1.0, 0.3903], ["Si", 0.6667, 0.3333, 0.3903], ["Si", 0.8333, 0.6667, 0.3903], ["Si", 0.8333, 0.1667, 0.3903], ["C", 0.1667, 0.6667, 0.3761], ["C", 0.3333, 0.0, 0.3761], ["C", 0.1667, 0.1667, 0.3761], ["C", 0.3333, 0.5, 0.3761], ["C", 0.5, 0.8333, 0.3761], ["C", 0.5, 0.3333, 0.3761], ["C", 0.6667, 0.6667, 0.3761], ["C", 0.8333, 0.0, 0.3761], ["C", 0.6667, 0.1667, 0.3761], ["C", 0.8333, 0.5, 0.3761], ["C", 0.0, 0.8333, 0.3761], ["C", 0.0, 0.3333, 0.3761], ["H", 0.1667, 0.6667, 0.352], ["H", 0.3333, 0.0, 0.352], ["H", 0.1667, 0.1667, 0.352], ["H", 0.3333, 0.5, 0.352], ["H", 0.5, 0.8333, 0.352], ["H", 0.5, 0.3333, 0.352], ["H", 0.6667, 0.6667, 0.352], ["H", 0.8333, 0.0, 0.352], ["H", 0.6667, 0.1667, 0.352], ["H", 0.8333, 0.5, 0.352], ["H", 0.0, 0.8333, 0.352], ["H", 0.0, 0.3333, 0.352], ["Si", 0.9986, 0.5, 0.0014], ["Si", 0.1646, 0.8337, 0.9995], ["Si", 0.9992, 0.0054, 0.9985], ["Si", 0.1657, 0.333, 0.9997], ["Si", 0.3361, 0.6667, 1.0], ["Si", 0.331, 0.163, 0.9991], ["Si", 0.5014, 0.4975, 0.9986], ["Si", 0.6637, 0.8343, 0.9996], ["Si", 0.494, 0.9965, 1.0], ["Si", 0.6645, 0.3331, 0.0026], ["Si", 0.8332, 0.6702, 0.9996], ["Si", 0.8305, 0.166, 0.001], ["C", 0.1666, 0.6664, 0.0134], ["C", 0.3304, 0.9981, 0.0147], ["C", 0.166, 0.1666, 0.0138], ["C", 0.3344, 0.4993, 0.0133], ["C", 0.4996, 0.8336, 0.0144], ["C", 0.4978, 0.3316, 0.0145], ["C", 0.6649, 0.6676, 0.0131], ["C", 0.8312, 0.9998, 0.0136], ["C", 0.6636, 0.1648, 0.0143], ["C", 0.8324, 0.5021, 0.0144], ["C", 0.9992, 0.8367, 0.0131], ["C", 0.998, 0.3326, 0.0145], ["Si", 0.1669, 0.6667, 0.0564], ["Si", 0.3326, 0.9996, 0.0567], ["Si", 0.1666, 0.1661, 0.0563], ["Si", 0.3339, 0.4997, 0.0562], ["Si", 0.4999, 0.8332, 0.0567], ["Si", 0.499, 0.3328, 0.0568], ["Si", 0.6659, 0.6667, 0.0562], ["Si", 0.8331, 0.9998, 0.0565], ["Si", 0.6656, 0.1657, 0.0569], ["Si", 0.8332, 0.5007, 0.0569], ["Si", 0.0002, 0.8347, 0.0561], ["Si", 0.9997, 0.3329, 0.0568], ["C", 0.1667, 0.5, 0.0708], ["C", 0.3333, 0.8333, 0.0708], ["C", 0.1667, 1.0, 0.0708], ["C", 0.3333, 0.3333, 0.0708], ["C", 0.5, 0.6667, 0.0708], ["C", 0.5, 0.1667, 0.0708], ["C", 0.6667, 0.5, 0.0708], ["C", 0.8333, 0.8333, 0.0708], ["C", 0.6667, 1.0, 0.0708], ["C", 0.8333, 0.3333, 0.0708], ["C", 0.0, 0.6667, 0.0708], ["C", 0.0, 0.1667, 0.0708], ["Si", 0.1667, 0.5, 0.1134], ["Si", 0.3333, 0.8333, 0.1134], ["Si", 0.1667, 1.0, 0.1134], ["Si", 0.3333, 0.3333, 0.1134], ["Si", 0.5, 0.6667, 0.1134], ["Si", 0.5, 0.1667, 0.1134], ["Si", 0.6667, 0.5, 0.1134], ["Si", 0.8333, 0.8333, 0.1134], ["Si", 0.6667, 1.0, 0.1134], ["Si", 0.8333, 0.3333, 0.1134], ["Si", 0.0, 0.6667, 0.1134], ["Si", 0.0, 0.1667, 0.1134], ["C", 0.1667, 0.6667, 0.1276], ["C", 0.3333, 0.0, 0.1276], ["C", 0.1667, 0.1667, 0.1276], ["C", 0.3333, 0.5, 0.1276], ["C", 0.5, 0.8333, 0.1276], ["C", 0.5, 0.3333, 0.1276], ["C", 0.6667, 0.6667, 0.1276], ["C", 0.8333, 0.0, 0.1276], ["C", 0.6667, 0.1667, 0.1276], ["C", 0.8333, 0.5, 0.1276], ["C", 0.0, 0.8333, 0.1276], ["C", 0.0, 0.3333, 0.1276], ["Si", 0.1667, 0.6667, 0.1701], ["Si", 0.3333, 0.0, 0.1701], ["Si", 0.1667, 0.1667, 0.1701], ["Si", 0.3333, 0.5, 0.1701], ["Si", 0.5, 0.8333, 0.1701], ["Si", 0.5, 0.3333, 0.1701], ["Si", 0.6667, 0.6667, 0.1701], ["Si", 0.8333, 0.0, 0.1701], ["Si", 0.6667, 0.1667, 0.1701], ["Si", 0.8333, 0.5, 0.1701], ["Si", 0.0, 0.8333, 0.1701], ["Si", 0.0, 0.3333, 0.1701], ["C", 1.0, 0.5, 0.1842], ["C", 0.1667, 0.8333, 0.1842], ["C", 0.0, 0.0, 0.1842], ["C", 0.1667, 0.3333, 0.1842], ["C", 0.3333, 0.6667, 0.1842], ["C", 0.3333, 0.1667, 0.1842], ["C", 0.5, 0.5, 0.1842], ["C", 0.6667, 0.8333, 0.1842], ["C", 0.5, 1.0, 0.1842], ["C", 0.6667, 0.3333, 0.1842], ["C", 0.8333, 0.6667, 0.1842], ["C", 0.8333, 0.1667, 0.1842], ["Si", 1.0, 0.5, 0.2268], ["Si", 0.1667, 0.8333, 0.2268], ["Si", 0.0, 0.0, 0.2268], ["Si", 0.1667, 0.3333, 0.2268], ["Si", 0.3333, 0.6667, 0.2268], ["Si", 0.3333, 0.1667, 0.2268], ["Si", 0.5, 0.5, 0.2268], ["Si", 0.6667, 0.8333, 0.2268], ["Si", 0.5, 1.0, 0.2268], ["Si", 0.6667, 0.3333, 0.2268], ["Si", 0.8333, 0.6667, 0.2268], ["Si", 0.8333, 0.1667, 0.2268], ["C", 0.1667, 0.6667, 0.241], ["C", 0.3333, 0.0, 0.241], ["C", 0.1667, 0.1667, 0.241], ["C", 0.3333, 0.5, 0.241], ["C", 0.5, 0.8333, 0.241], ["C", 0.5, 0.3333, 0.241], ["C", 0.6667, 0.6667, 0.241], ["C", 0.8333, 0.0, 0.241], ["C", 0.6667, 0.1667, 0.241], ["C", 0.8333, 0.5, 0.241], ["C", 0.0, 0.8333, 0.241], ["C", 0.0, 0.3333, 0.241], ["H", 0.1667, 0.6667, 0.2651], ["H", 0.3333, 0.0, 0.2651], ["H", 0.1667, 0.1667, 0.2651], ["H", 0.3333, 0.5, 0.2651], ["H", 0.5, 0.8333, 0.2651], ["H", 0.5, 0.3333, 0.2651], ["H", 0.6667, 0.6667, 0.2651], ["H", 0.8333, 0.0, 0.2651], ["H", 0.6667, 0.1667, 0.2651], ["H", 0.8333, 0.5, 0.2651], ["H", 0.0, 0.8333, 0.2651], ["H", 0.0, 0.3333, 0.2651], ["N", 0.9624, 0.1435, 0.91], ["Al", 0.1517, 0.6972, 0.7996], ["N", 0.1709, 0.3322, 0.8082], ["O", 0.1282, 0.4714, 0.9098], ["N", 0.06, 0.2675, 0.7518], ["N", 0.3402, 0.1578, 0.9606], ["O", 0.6965, 0.81, 0.8146], ["Al", 0.1197, 0.4184, 0.8372], ["Al", 0.3239, 0.9853, 0.944], ["O", 0.4569, 0.6398, 0.9092], ["Al", 0.2905, 0.4773, 0.9004], ["O", 0.5183, 0.4825, 0.9621], ["Al", 0.3618, 0.2261, 0.8888], ["O", 0.6362, 0.5812, 0.7073], ["Al", 0.5207, 0.4047, 0.7796], ["O", 0.9562, 0.312, 0.8561], ["Al", 0.8263, 0.335, 0.9494], ["O", 0.3041, 0.0378, 0.904], ["Al", 0.6979, 0.6803, 0.6719], ["Al", 0.422, 0.6586, 0.7576], ["Al", 0.485, 0.809, 0.9364], ["O", 0.4053, 0.2813, 0.8072], ["Al", 0.7588, 0.2971, 0.7684], ["Al", 0.9991, 0.8298, 0.7826], ["N", 0.2258, 0.6025, 0.7597], ["Al", 0.3162, 0.337, 0.8364], ["Zn", 0.4372, 0.4553, 0.6917], ["O", 0.1164, 0.5913, 0.7007], ["O", 0.6847, 0.0074, 0.6988], ["O", 0.2777, 0.3051, 0.9123], ["O", 0.9684, 0.8962, 0.8592], ["O", 0.6692, 0.3319, 0.9644], ["Al", 0.9615, 0.7156, 0.856], ["Al", 0.8243, 0.988, 0.6771], ["O", 0.7315, 0.1364, 0.7496], ["O", 0.1251, 0.764, 0.8717], ["Al", 0.3427, 0.024, 0.675], ["O", 0.5116, 0.5725, 0.7754], ["Al", 0.3038, 0.6602, 0.6969], ["O", 0.1706, 0.8371, 0.9627], ["O", 0.3033, 0.1471, 0.654], ["O", 0.842, 0.6709, 0.6533], ["O", 0.5387, 0.2967, 0.909], ["O", 0.7822, 0.3223, 0.808], ["O", 0.4957, 0.0256, 0.6543], ["O", 0.3249, 0.8152, 0.9207], ["O", 0.5769, 0.8491, 0.7618], ["O", 0.9892, 0.0293, 0.9613], ["Al", 0.7829, 0.185, 0.8346], ["Al", 0.8062, 0.0079, 0.9376], ["Al", 0.6852, 0.6797, 0.7918], ["O", 0.5029, 0.144, 0.7023], ["Al", 0.799, 0.7027, 0.7255], ["O", 0.2949, 0.9993, 0.8235], ["Al", 0.7737, 0.7015, 0.9304], ["O", 0.5331, 0.5319, 0.6538], ["Al", 0.1306, 0.1761, 0.6746], ["O", 0.3705, 0.0545, 0.7595], ["O", 0.4675, 0.3906, 0.8631], ["O", 0.6914, 0.8302, 0.6532], ["O", 0.691, 0.3189, 0.6543], ["O", 0.0737, 0.5157, 0.8116], ["O", 0.1872, 0.8554, 0.6541], ["O", 0.8348, 0.3529, 0.9109], ["O", 0.9731, 0.1288, 0.6984], ["Al", 0.2445, 0.3433, 0.7342], ["O", 0.8212, 0.1712, 0.9629], ["O", 0.8104, 0.8607, 0.9128], ["Al", 0.0409, 0.5956, 0.7362], ["O", 0.3493, 0.6744, 0.9632], ["O", 0.8277, 0.5216, 0.8573], ["O", 0.1586, 0.3251, 0.6529], ["O", 0.3763, 0.3038, 0.7511], ["Al", 0.4233, 0.9381, 0.8269], ["Zn", 0.0239, 0.8001, 0.6833], ["Al", 0.5031, 0.3217, 0.9468], ["O", 0.4765, 0.9805, 0.9631], ["Al", 0.9702, 0.3135, 0.896], ["O", 0.6026, 0.0361, 0.8144], ["N", 0.0976, 0.0237, 0.7945], ["O", 0.8283, 0.7625, 0.7636], ["Al", 0.2878, 0.8774, 0.8876], ["N", 0.3524, 0.5471, 0.7216], ["O", 0.6161, 0.3266, 0.7576], ["Al", 0.6748, 0.1675, 0.6774], ["O", 0.2699, 0.2685, 0.7009], ["O", 0.8379, 0.6787, 0.9632], ["O", 0.1227, 0.7793, 0.7614], ["O", 0.8619, 0.1088, 0.8026], ["O", 0.2114, 0.952, 0.7058], ["O", 0.6621, 0.8481, 0.9618], ["Al", 0.6871, 0.9488, 0.797], ["O", 0.672, 0.2103, 0.8662], ["Al", 0.9031, 0.2077, 0.7238], ["Al", 0.7102, 0.3824, 0.8865], ["Zn", 0.1656, 0.6274, 0.9397], ["O", 0.7293, 0.5698, 0.9038], ["O", 0.2249, 0.165, 0.8573], ["O", 0.9845, 0.4889, 0.9639], ["Zn", 0.5607, 0.5638, 0.8863], ["O", 0.8346, 0.8346, 0.6974], ["O", 0.9988, 0.0141, 0.653], ["O", 0.7999, 0.1267, 0.6521], ["Al", 0.3015, 0.107, 0.7914], ["O", 0.1579, 0.3287, 0.9636], ["O", 0.935, 0.4409, 0.7587], ["Zn", 0.956, 0.4556, 0.6729], ["O", 0.9304, 0.6563, 0.718], ["N", 0.985, 0.7078, 0.8135], ["O", 0.8396, 0.2992, 0.6998], ["Al", 0.6231, 0.0334, 0.8809], ["O", 0.3935, 0.8439, 0.72], ["O", 0.6325, 0.971, 0.9169], ["O", 0.3406, 0.6715, 0.658], ["O", 0.2692, 0.4604, 0.8602], ["O", 0.7656, 0.027, 0.8614], ["O", 0.6875, 0.5205, 0.8012], ["Al", 0.0398, 0.1634, 0.789], ["Al", 0.4648, 0.2129, 0.7347], ["Al", 0.0999, 0.4259, 0.7779], ["O", 0.4444, 0.9259, 0.866], ["Al", 0.5879, 0.966, 0.7319], ["O", 0.3319, 0.7781, 0.8079], ["Al", 0.2725, 0.8981, 0.7367], ["Al", 0.1321, 0.0026, 0.8374], ["Al", 0.1208, 0.1931, 0.9374], ["Al", 0.8316, 0.504, 0.8175], ["Al", 0.8868, 0.9861, 0.8815]]}, "definitions": "The barrier for holes is the channel's valence edge less the insulator's, and that for electrons is the insulator's conduction edge less the channel's. By our own rule, the glass's valence edge passes over one filled level for every 20 anions, which in oxides usually puts it 0.2 to 0.7 eV under the highest, and with nitrogen can put it further. Its conduction edge passes over up to as many empty levels that are spread over fewer than ten atoms.", "run_times": ["r²SCAN and HSE06 on the channel's crystal (8 atoms): 8 s on 16 vCPUs (Intel Xeon).", "melt, quench and vibrations of the glass with PET-MAD, 6 runs (124 atoms): 5,205 to 5,623 s each on 4 vCPUs (AMD EPYC).", "r²SCAN relaxation of the glass in the DFT code, 6 runs (124 atoms): 163 to 398 s each on 16 vCPUs (Intel Xeon).", "levels of the glass in the DFT code, once with HSE06 and twice with dielectric-dependent PBE0, 6 runs (124 atoms): 211 to 761 s each on 16 vCPUs (Intel Xeon).", "melt and quench of the insulator on the channel with PET-MAD, 10 runs (296 atoms): 1,237 to 4,308 s each on 16 vCPUs (AMD EPYC).", "r²SCAN relaxation of the stack in the DFT code, 10 runs (392 atoms): 179 to 520 s each on 16 vCPUs (Intel Xeon)."]}